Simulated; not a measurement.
{"formula": "KTiS2", "space_group": "R3m", "property": "magnetocrystalline anisotropy and orbital moments", "method": {"name": "r²SCAN with spin–orbit coupling, in the projected form, by second variation, summed by tetrahedra", "program": "dft", "known_error": "On 20 ferromagnetic metals in our tests, given their measured structures and orders, it had the measured easy direction for 16 and the anisotropy constant within a factor of two for 10, but another order can reverse its sign. r²SCAN has no unique form for spins that can tilt. On 60 random magnets with small cells, in the DFT code but with smearing, older PAW data and coarser k-meshes, the spin–orbit part in its multicollinear form, which we trust less, differed from the projected form's by a median of 21%, and had the other sign for 6. In the projected form, second variation came within 10% of self-consistent runs for 56 of the 58 of those that had both."}, "notes": ["The anisotropy is for 0 K, and includes the dipolar energy. We haven't tested the orbital moments against measurements.", "The remaining notes are on the crystal's structure and ground state.", "A real form can lie above another if it is made at high pressure or temperature. DFT can also misrank two forms, as r²SCAN puts rutile above anatase, and hcp Co above bcc.", "Without a U, r²SCAN can turn an insulating sulfide or selenide with moments into a metal, as r²SCAN did GaV₄S₈ in our tests, though most such metals had no gap in HSE06 either.", "r²SCAN can give a metal moments that are too large, or that the real one lacks, and can choose the wrong order."], "caution": "The crystal's structure or ground state is in some doubt; see the notes after the results.", "structure": {"cell": {"a": 3.639, "c": 22.005}, "sites": [["K", "3a", 0, 0, 0], ["Ti", "3a", 0, 0, 0.1689], ["S", "3a", 0, 0, 0.5646], ["S", "3a", 0, 0, 0.7725]], "relaxed_in": "r²SCAN", "starting_structure": "a calculated one from the Materials Project"}, "values": {"anisotropy_constant_MJ_per_m3": -0.039, "anisotropy_energy_meV_per_magnetic_atom": -0.02, "easy_plane_at_right_angles_to": "c", "direction_is_clear_of_the_k_point_error": true, "spin_magnetisation_T": 0.14, "orbital_moments_μB": {"spins along c": {"Ti": -0.014}, "spins along a": {"Ti": -0.02}}}, "ground_state": {"method": "r²SCAN", "program": "dft", "energy_above_hull_meV_per_atom": 48, "magnetic_order": "ferromagnetic", "kind_of_order_is_decided_in_this_method": false}, "notes_on_the_results": {"notes": ["Spin–orbit coupling is added to the collinear state by second variation. In r²SCAN the spin moments within atomic spheres are Ti 0.78 μB.", "The spins lie in the plane at right angles to c. Along c they cost 0.0202 meV per magnetic atom more, so K = −0.0385 MJ/m³, to within about 0.0055 from the k-points and how they are summed.", "In meV per magnetic atom, the energy along a less that along c is made of −0.0162 from spin–orbit coupling in second variation with smearing, +0.0002 from removing the smearing and −0.0041 from the dipolar fields between the atoms (without a sample's shape). Half the change in each element's spin–orbit energy is K +0.0004, Ti −0.0151, S −0.0015. That splits what two elements cause together equally between them, and would add up to the first part if second order were exact.", "Orbital moments are means over a site's atoms, projected on orthogonalised (Löwdin) atomic orbitals, in second variation, and positive where parallel to the atom's spin.", "The anisotropy field 2|K|/M would be 0.70 T, but no field, magnetic hardness or energy product is given as a value where μ₀M is under 0.2 T.", "The dipolar part is summed over the spin density of the run without spin–orbit coupling. It leaves out each atom's field on itself, taking an atom to be all the points that lie nearest to it. With touching spheres as the atoms, it would be −0.0034 meV per magnetic atom, in place of −0.0041.", "In its projected form, r²SCAN sees the spin density only along the direction that is being tested, so a tilt of the spins away from that direction has no exchange field.", "The finest k-mesh has 3,200 points. The directions' energies are summed on it by tetrahedra, which have no smearing but converge more slowly with the k-mesh. The density, the spin and orbital moments and the elements' shares have a Gaussian smearing of 0.1 eV. The PAW data and the cutoff, of 396 eV, are the defaults of the DFT code.", "The remaining notes are on the crystal's structure and ground state.", "Another structure of this formula, one from the Materials Project in space group R-3m, lies 14 meV per atom below the crystal.", "The magnetic order is undecided, since the lowest states are too close to rank with confidence.", "The Ti ions lie on a symmetry axis and, by a rough count from the net moment, may have their d level partly filled, and no run started from a Jahn–Teller distortion that alternates from ion to ion. So r²SCAN could have missed a gap that needs such a distortion, or an order of the orbitals or charges."]}, "run_times": {"this_property": ["r²SCAN single point (4 atoms, 400 k-points, spin-polarised): 7 s on 4 vCPUs (Intel Xeon).", "NumPy and SciPy, dipolar sum over the spin density: 1 s on 4 vCPUs (Intel Xeon).", "r²SCAN single point with force-theorem magnetic anisotropy, continued from the converged state (4 atoms, 400 k-points, 3,200-point k-mesh for the non-self-consistent bands, spin-polarised): 40 s on 4 vCPUs (Intel Xeon).", "Together these used 3.2 vCPU-minutes."]}}